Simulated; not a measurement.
{"reaction": "[GeF₄(OH)(H₂O)]⁻ + HF ⇌ [GeF₅(H₂O)]⁻ + H₂O", "what": "Exchange of hydroxide, oxide or water for HF, to give Ge(IV) with 5 × fluoride, at a net charge of −1", "ligand": {"name": "fluoride", "as_a_neutral_molecule": "HF", "SMILES_without_its_movable_protons,_and_with_its_donors_numbered": "[F-:1]"}, "about": "An equilibrium in water at 25 °C and infinite dilution, of the sort that decides what wet etches, cleans and polishes dissolve and keep in solution. A complex here has one central atom, and is given in its lowest form found, with whatever number of bound waters that has. Ions and ligands are crossed to fill series, so many of these species would really precipitate, polymerise or react further, or form too slowly to be seen, and none of that is considered.", "series": ["Exchange of hydroxide, oxide or water for HF, to give M(IV) with 5 × fluoride, at a net charge of −1", "Exchange of hydroxide, oxide or water for L, with a charge of 0, to give Ge(IV) with 5 × L, at a net charge of −1", "Exchange of hydroxide, oxide or water for HF, to give Ge(IV) with n × fluoride, at a net charge of −1", "Exchange of hydroxide, oxide or water for HF, to give Ge(IV) with 5 × fluoride, at a net charge of q"], "method": {"solvent": "There are two models of the water, both inside a continuum. The fuller one gives each solute 12 explicit outer waters, beyond any that are bound to its centre. The other has no outer waters. The continuum has no hydrogen bonds, and hydrates small or highly charged ions too weakly, so without outer waters a reaction that neutralises charge is often too favourable by many powers of ten.", "structures": "The learned potential OrbMol-v2, with a cheap continuum and corrections from DFT, searched the number of bound waters, the donors, the protons' places, the shape and the conformation. The lowest forms were then relaxed in B3LYP-D4 by PySCF, in C-PCM water with SMD's radii, with def2-SVP on H to F, def2-TZVP on heavier atoms (less the main groups' f functions), and diffuse functions on N, chalcogens and halogens. They were ranked by their free energy in ωB97M-V, the main method, less 8 kJ/mol for each bound water, which is our estimate of its gain from outer waters. The lowest was given outer waters, as were any close second and any likely form with one or two more bound waters, which may last only among outer ones. The lowest of those was then taken, by that method and the potential's vibrations, or by DFT's own where those were in doubt. It's used in every method. The model with no outer waters uses the form from which that cluster was begun, which needn't be its own lowest. Except under its clusters, a species is described below as it is with no outer waters.", "outer_waters": "The learned potential searched about 250 arrangements of the outer waters on that form, and B3LYP-D4 relaxed the whole of the likeliest cluster in which the solute keeps its protons and ligands. Its vibrations are from one-sided differences of DFT's forces, less the potential's estimate of their anharmonic error. A solute X has the chemical potential of X(H₂O)₁₂, less that of (H₂O)₁₂ at a twelfth of the liquid's concentration. One minimum so stands for the liquid's many arrangements. Bound waters may come off as it relaxes, which leaves more than 12 outer ones, and those further ones are subtracted at water's own chemical potential. The solute's conformation isn't searched again among the waters, so it may keep an inner hydrogen bond that they would really open. A free ligand, or an ion with only water's ligands, usually has the mean of two or three independent searches. Any CCSD(T) value with outer waters is ωB97M-V's, plus what CCSD(T) changes in the reaction without them, in which each proton is for this counted as H₃O⁺ less H₂O. There is none if a species has another form among the waters.", "free_energies": "All methods share the terms for nuclear motion: a rigid rotor with B3LYP-D4's unscaled harmonic vibrations, from differences of its forces, with Grimme's free-rotor entropy for modes under about 100 cm⁻¹. Small imaginary wavenumbers, which waters' nearly free turns often give, count as real. The terms include the spin's multiplicity and the symmetry number, which for a complex and its clusters is that of its donors on the nearest ideal polyhedron, halved if it's chiral and its ligand isn't. A linear complex has the whole molecule's, if that is larger. Other forms, conformers and orbital degeneracy aren't counted. Solutes are at 1 mol/L, and water is the pure liquid.", "energies": "Final energies are single points by PySCF, in the def2-TZVPD basis with density fitting, in SMD's continuum of water at 25 °C, with SMD18's radii for Br and I and at least 2 Å for each metal. Elements past Kr have def2's scalar-relativistic core potentials, and there is no other relativity, no spin–orbit coupling and no counterpoise correction. The second continuum is C-PCM, with 1.2 times the van der Waals radii (1.32 Å for H, and at least 2.4 Å for metals) and no surface tensions. The values in a vacuum are on the same structures. There most ions with two or more negative charges don't bind their last electrons, which only the basis holds in. CCSD(T) is a composite estimate of its basis limit in a vacuum, with ωB97M-V's solvation energy added: Hartree–Fock in quadruple zeta, MP2's correlation extrapolated from triple and quadruple zeta (both by PySCF), and Psi4's DLPNO-CCSD(T) less its local MP2 in triple zeta, with its normal cut-offs, but for a tight one on pairs and looser ones on triples. The bases are jun-cc-pV(n+d)Z for H, B to F and Al to Cl, cc-pwCVnZ for the d block, and aug-cc-pwCVnZ less its highest diffuse shell for the heavier p block, with core potentials from Cu on. The d block's outer cores and the heavier p block's d shells are correlated, and other cores are frozen. On 14 small reactions of ours, the local approximation was 0.014 eV (0.6% of their mean size) from canonical CCSD(T) on average, and at most 0.04 eV (3%), and bound every complex a little too weakly.", "water": "With outer waters, a water molecule's chemical potential is the step from (H₂O)₁₂ to (H₂O)₁₃, by the means of about 16 searches of each. Without them, it's that of one molecule in the continuum, at 55.34 mol/L.", "properties": "Charges, spins and Wiberg's bond orders are of ωB97M-V's orbitals in SMD, in intrinsic atomic orbitals that are built on the free atoms' Hartree–Fock orbitals. The frontier levels are that calculation's too, where the lowest empty one is often a diffuse state, and the dipole is about the centre of mass.", "tests": "Of 464 species that were searched again with twice the starts, 13 came out over 14 kJ/mol lower with outer waters, which is 2.5 powers of ten in a constant, and 13 as much higher. The largest fall was 25 kJ/mol. Of 925 searches of outer waters on ions that had several, 1 ended over 25 kJ/mol above their middle one, or the lower of two. Such a stray is left out, but wouldn't be noticed in a complex with a ligand, which nearly always has only one. In 189 reactions with no outer waters, ωB97M-V/def2-QZVPPD was 2.9 kJ/mol from the main method on average (4.2% of their free energies' mean size). In 189 reactions with no outer waters, ωB97M-V by Psi4 was 0.9 kJ/mol from the main method on average (1.3% of their free energies' mean size).", "runs": "The runs below include those on rival forms, whose warnings needn't apply to the forms that are used."}, "results": [{"model": "with 12 outer waters", "equation": "[GeF₄(OH)(H₂O)]⁻ + HF ⇌ [GeF₅(H₂O)]⁻ + H₂O", "known_error": "We found too few measured constants of this sort to check it. As a rough guide, this is the check of our binding constants. Against 553 binding constants that were measured, or follow from measured constants, ωB97M-V's values with 12 outer waters were 2.5 powers of ten off on average (50% of their mean size), with a mean error of +1.8.", "scatter": "Independent searches of one solute's outer waters scatter by about 6 kJ/mol, which here is a standard deviation of about 1.5 in the value.", "log₁₀ K of exchange": {"ωB97M-V": 4.0, "PBE0-D3(BJ)": 4.3, "r²SCAN-D4": 3.3, "CCSD(T)": 3.6}, "agreement": "The 4 methods agree in sign, and span 1.0, or 25% of ωB97M-V's value. They share the structures and the model of the water, whose errors aren't in that spread."}, {"model": "with no outer waters", "equation": "[GeF₄(OH)(H₂O)]⁻ + HF ⇌ [GeF₅(H₂O)]⁻ + H₂O", "known_error": "We found too few measured constants of this sort to check it. As a rough guide, this is the check of our binding constants. Against 553 binding constants that were measured, or follow from measured constants, ωB97M-V's values with no outer waters were 9.3 powers of ten off on average (185% of their mean size), with a mean error of +9.3.", "log₁₀ K of exchange": {"ωB97M-V": 6.8, "PBE0-D3(BJ)": 6.7, "r²SCAN-D4": 7.3, "LC-ωPBE-D3(BJ)": 7.0, "CCSD(T)": 6.4}, "agreement": "The 5 methods agree in sign, and span 0.9, or 13% of ωB97M-V's value. They share the structures and the model of the water, whose errors aren't in that spread.", "in_another_continuum": {"ωB97M-V in C-PCM": 6.6}}], "free_energy's_parts_kJ_per_mol": {"ωB97M-V energy in a vacuum": -48.6, "ωB97M-V SMD solvation": -4.0, "B3LYP-D4 nuclear motion, with spin and symmetry": 14.0, "total with no outer waters": -38.6, "ωB97M-V change to the model with outer waters": 15.7, "total with 12 outer waters": -22.9}, "species": [{"species": "[GeF₄(OH)(H₂O)]⁻", "spin": "singlet", "coordination_number": 6, "shape": "octahedral", "opposite_each_other": ["F and F", "F and H₂O", "F and OH"], "bonds_to_the_centre": [{"donor": "F", "B3LYP-D4_lengths_Å": [1.812, 1.821, 1.824, 1.831], "ωB97M-V_bond_orders": [0.54, 0.53, 0.52, 0.51]}, {"donor": "OH", "B3LYP-D4_lengths_Å": [1.827], "ωB97M-V_bond_orders": [0.67]}, {"donor": "H₂O", "B3LYP-D4_lengths_Å": [2.123], "ωB97M-V_bond_orders": [0.31]}], "ωB97M-V_charges_e": {"Ge": 1.85, "F, on average": -0.63, "OH": -0.52, "H₂O": 0.21}, "most_positive_proton": {"on": "O", "ωB97M-V_charge_e": 0.442, "B3LYP-D4_bond_length_Å": 0.973}, "ωB97M-V_levels_eV": {"highest filled": -11.133, "lowest empty": 0.711}, "ωB97M-V_dipole_D": 7.96, "ωB97M-V_SMD_solvation_energy_kJ_per_mol": -308.0, "CCSD_T1_diagnostic": 0.0131, "B3LYP-D4_zero_point_energy_kJ_per_mol": 123.8, "symmetry_number": 1, "searched": {"relaxations by the learned potential": 352, "constitutions ranked by DFT": 8, "forms that DFT began to relax": 11}, "other_forms": [{"form": "[GeF₄(OH)]⁻", "spin": "singlet", "shape": "trigonal bipyramidal", "donors": {"F": 4, "OH": 1}, "free_energy_above_it_with_no_outer_waters_kJ_per_mol": {"ωB97M-V": -3.5, "PBE0-D3(BJ)": -9.4, "r²SCAN-D4": -0.9, "LC-ωPBE-D3(BJ)": -9.4}}], "forms_compared_with_outer_waters": {"about": "Each is from its own search, and as DFT left it. Their free energies are by ωB97M-V and the learned potential's vibrations, and are unsure by about 10 kJ/mol. ", "forms": [{"form": "[GeF₄(OH)(H₂O)]⁻", "spin": "singlet", "shape": "octahedral", "donors": {"F": 4, "OH": 1, "H₂O": 1}, "free_energy_kJ_per_mol": 0}, {"form": "[GeF₄(OH)]⁻", "spin": "singlet", "shape": "trigonal bipyramidal", "donors": {"F": 4, "OH": 1}, "free_energy_kJ_per_mol": 21}]}, "its_clusters_with_outer_waters": [{"hydrogen_bonds_given_to_the_outer_waters": 3, "hydrogen_bonds_taken_from_them": 7, "ωB97M-V_charge_on_them_e": -0.08, "B3LYP-D4_bonds_to_the_centre_Å": {"F": [1.828, 1.838, 1.838, 1.844], "OH": [1.836], "H₂O": [1.98]}, "ωB97M-V_chemical_potential_less_that_with_no_outer_waters_kJ_per_mol": -11.0}]}, {"species": "HF", "spin": "singlet", "most_positive_proton": {"on": "F", "ωB97M-V_charge_e": 0.511, "B3LYP-D4_bond_length_Å": 0.936}, "ωB97M-V_most_negative_donor's_charge_e": -0.51, "ωB97M-V_levels_eV": {"highest filled": -14.327, "lowest empty": 2.126}, "ωB97M-V_dipole_D": 2.17, "ωB97M-V_SMD_solvation_energy_kJ_per_mol": -17.9, "CCSD_T1_diagnostic": 0.01, "B3LYP-D4_zero_point_energy_kJ_per_mol": 23.4, "symmetry_number": 1, "searched": {"relaxations by the learned potential": 88, "constitutions ranked by DFT": 1, "forms that DFT began to relax": 1}, "its_clusters_with_outer_waters": [{"hydrogen_bonds_given_to_the_outer_waters": 1, "hydrogen_bonds_taken_from_them": 2, "ωB97M-V_charge_on_them_e": 0.17, "ωB97M-V_chemical_potential_less_that_with_no_outer_waters_kJ_per_mol": -12.1}, {"hydrogen_bonds_given_to_the_outer_waters": 1, "hydrogen_bonds_taken_from_them": 1, "ωB97M-V_charge_on_them_e": 0.16, "ωB97M-V_chemical_potential_less_that_with_no_outer_waters_kJ_per_mol": -9.1}, {"hydrogen_bonds_given_to_the_outer_waters": 1, "hydrogen_bonds_taken_from_them": 2, "ωB97M-V_charge_on_them_e": 0.17, "ωB97M-V_chemical_potential_less_that_with_no_outer_waters_kJ_per_mol": -8.6}]}, {"species": "[GeF₅(H₂O)]⁻", "spin": "singlet", "coordination_number": 6, "shape": "octahedral", "opposite_each_other": ["F and F", "F and F", "F and H₂O"], "bonds_to_the_centre": [{"donor": "F", "B3LYP-D4_lengths_Å": [1.8, 1.809, 1.811, 1.811, 1.814], "ωB97M-V_bond_orders": [0.55, 0.54, 0.54, 0.54, 0.53]}, {"donor": "H₂O", "B3LYP-D4_lengths_Å": [2.073], "ωB97M-V_bond_orders": [0.34]}], "ωB97M-V_charges_e": {"Ge": 1.9, "F, on average": -0.63, "H₂O": 0.23}, "most_positive_proton": {"on": "O", "ωB97M-V_charge_e": 0.449, "B3LYP-D4_bond_length_Å": 0.974}, "ωB97M-V_levels_eV": {"highest filled": -12.244, "lowest empty": 0.716}, "ωB97M-V_dipole_D": 8.26, "ωB97M-V_SMD_solvation_energy_kJ_per_mol": -299.1, "CCSD_T1_diagnostic": 0.013, "B3LYP-D4_zero_point_energy_kJ_per_mol": 94.9, "symmetry_number": 4, "searched": {"relaxations by the learned potential": 352, "constitutions ranked by DFT": 6, "forms that DFT began to relax": 9}, "other_forms": [{"form": "[GeF₅]⁻", "spin": "singlet", "shape": "trigonal bipyramidal", "donors": {"F": 5}, "free_energy_above_it_with_no_outer_waters_kJ_per_mol": {"ωB97M-V": 17.4, "PBE0-D3(BJ)": 11.3, "r²SCAN-D4": 20.2, "LC-ωPBE-D3(BJ)": 12.2}}], "B3LYP-D4_harmonic_wavenumbers_cm⁻¹": "95 168 173 188 252 269 272 298 304 319 332 476 548 570 594 597 600 729 1575 3715 3787", "B3LYP-D4_atoms_Å": "Ge 0.000 0.000 0.000; F 0.747 0.770 1.463; F -0.672 -0.630 -1.559; F -0.697 -1.356 0.957; F 1.566 -0.838 -0.351; F -1.439 1.082 0.177; O 0.797 1.550 -1.123; H 0.584 2.441 -0.794; H 1.767 1.512 -1.200", "its_clusters_with_outer_waters": [{"hydrogen_bonds_given_to_the_outer_waters": 2, "hydrogen_bonds_taken_from_them": 5, "ωB97M-V_charge_on_them_e": 0.03, "B3LYP-D4_bonds_to_the_centre_Å": {"F": [1.805, 1.824, 1.826, 1.827, 1.83], "H₂O": [1.939]}, "ωB97M-V_chemical_potential_less_that_with_no_outer_waters_kJ_per_mol": -14.2}], "the_first_cluster's_B3LYP-D4_atoms_Å": "Ge 0.000 0.000 0.000; F 0.096 1.522 1.001; F -0.071 -1.465 -1.088; F -0.452 -0.990 1.441; F 1.778 -0.306 0.304; F -1.756 0.366 -0.345; O 0.440 1.029 -1.584; H 0.565 2.043 -1.570; H 1.173 0.693 -2.197; O 0.971 2.606 -4.509; H 0.972 3.115 -3.662; H 1.136 3.249 -5.214; O 0.896 -1.951 -3.653; H 0.126 -1.739 -4.234; H 0.546 -1.857 -2.745; O -1.349 1.258 -3.850; H -0.986 1.013 -2.976; H -0.603 1.762 -4.252; O -3.214 3.148 -3.096; H -2.915 4.002 -3.443; H -2.552 2.492 -3.427; O -1.300 -1.172 -5.154; H -1.368 -0.274 -4.745; H -1.093 -1.009 -6.087; O 0.904 3.532 -1.926; H 1.794 3.668 -1.517; H 0.285 4.113 -1.410; O -0.700 4.893 -0.214; H -1.410 4.206 -0.176; H -0.054 4.644 0.484; O 3.287 3.587 -0.608; H 3.557 2.643 -0.771; H 4.054 4.134 -0.835; O 3.794 0.963 -1.075; H 3.421 0.788 -1.964; H 3.153 0.518 -0.484; O 2.240 0.383 -3.362; H 1.920 1.065 -3.990; H 1.833 -0.482 -3.630; O 1.374 3.903 1.455; H 2.109 3.872 0.805; H 0.970 3.015 1.381; O -2.690 2.986 -0.373; H -2.331 2.079 -0.291; H -2.916 3.069 -1.330"}], "run_times": ["a search by a learned potential (OrbMol-v2, with a cheap continuum), with single points by B3LYP-D4 in C-PCM water in PySCF, 4 runs (2 to 10 atoms): 18 to 74 s each on 8 vCPUs (AMD EPYC).", "relaxation of the likeliest forms by B3LYP-D4 in C-PCM water, in PySCF, 5 runs (2 to 10 atoms): 16 to 366 s each on 4 vCPUs (AMD EPYC).", "a search by a learned potential (OrbMol-v2, with a cheap continuum), with single points and forces by B3LYP-D4 in C-PCM water in PySCF, 2 runs (9 to 10 atoms): 57 to 154 s each on 8 vCPUs (AMD EPYC, Intel Xeon).", "vibrations by B3LYP-D4 in C-PCM water, in PySCF, 6 runs (2 to 10 atoms): 5 to 173 s each on 4 vCPUs (AMD EPYC, Intel Xeon).", "def2-TZVPD single points in PySCF, in four functionals in SMD water, and in ωB97M-V also in C-PCM and a vacuum, 12 runs (2 to 10 atoms): 9 to 293 s each on 4 vCPUs (AMD EPYC, Intel Xeon).", "a search of outer waters by a learned potential (OrbMol-v2, with a cheap continuum), 6 runs (38 to 46 atoms): 374 to 804 s each on 32 vCPUs (AMD EPYC, Intel Xeon).", "relaxation with outer waters by B3LYP-D4 in C-PCM water, in PySCF, 6 runs (38 to 46 atoms): 313 to 1,116 s each on 16 vCPUs (AMD EPYC, Intel Xeon).", "def2-TZVPD single points in PySCF, in three functionals in SMD water, 3 runs (43 to 46 atoms): 635 to 745 s each on 16 vCPUs (AMD EPYC, Intel Xeon).", "vibrations with outer waters by B3LYP-D4 in C-PCM water, in PySCF, 7 runs (38 to 46 atoms): 856 to 1,403 s each on 32 vCPUs (AMD EPYC, Intel Xeon).", "def2-TZVPD single points in PySCF, in three functionals in SMD water, 3 runs (38 atoms): 551 to 857 s each on 8 vCPUs (AMD EPYC, Intel Xeon)."]}